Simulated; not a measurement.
{"formula": "Mo15N16", "space_group": "Cm", "property": "orbital make-up of the electronic states", "method": {"name": "r²SCAN, with Löwdin's projections of the states", "program": "our DFT code", "known_error": "In our tests on 61 crystals, our DFT code and VASP agreed within 0.05 eV on a centre and 1 point on a share nine times in ten, but another choice of orbitals often changes a share by 10 to 60% of itself, and typically moves a centre by 0.1 eV, or by 0.3 for an early metal's d and 0.7 for a metal's p."}, "notes": ["Our DFT code projects the states on free atoms' orbitals, made orthogonal by Löwdin's method, and our own script averages over energy, so counts and shares are approximate.", "A shell's centre is the mean energy of the middle 80% of its filled states, over all its element's atoms, and its marks are the means around their 10% and 90% points. Its count includes its share of the bonds, so a formally empty shell has one too.", "What a shell has below the lowest energy that is counted, as in the 2s bands of N, O and F, is left out, so its count can be short.", "Energies are from the Fermi level, and states are counted down to −12 eV. A shell may have gaps between its marks, so its centre is a mean and needn't be a level. Weight in a distant band can pull a mark far out, and the centre too.", "Densities of states are of both spins, and are converged to about 5%, except beside narrow peaks and in dips. Those at the Fermi level are averaged over about 0.1 eV, so beside a steep edge they take in its tail.", "The rest of the states lies in shells that aren't named, such as most elements' outer s, or in no orbital, as between the atoms. Most metals' empty p shells aren't projected on, so their neighbours' counts and shares take in part of that weight."], "values": {"filled_shells": {"Mo 4d": {"electrons_per_atom": 4.4, "centre_eV": -3.9, "lower_mark_eV": -7.4, "upper_mark_eV": -0.7}, "N 2p": {"electrons_per_atom": 4.0, "centre_eV": -5.46, "lower_mark_eV": -7.7, "upper_mark_eV": -2.5}}, "states_at_the_fermi_level_per_eV_per_atom": 0.31, "mean_states_per_eV_per_atom_in_ranges_from_the_fermi_level": {"−1.5 to 0 eV": 0.36, "−0.3 to 0 eV": 0.38, "0 to 0.3 eV": 0.34, "0 to 1.5 eV": 0.42}, "shares_at_the_fermi_level_percent": {"Mo 4d": 78, "N 2p": 18, "the rest": 3}, "states_at_the_fermi_level_per_eV_per_atom_of_its_element": {"Mo 4d": 0.49, "N 2p": 0.11}}, "structure": {"cell": {"a": 9.996, "b": 11.422, "c": 7.471, "beta": 131.95}, "sites": [["Mo", "2a", 0, 0, 0], ["Mo", "2a", 0.2393, 0, 0.5288], ["Mo", "2a", 0.5314, 0, 0.0478], ["Mo", "4b", 0.0129, 0.1293, 0.5221], ["Mo", "4b", 0.0169, 0.3685, 0.5208], ["Mo", "4b", 0.0196, 0.2462, 0.025], ["Mo", "4b", 0.2386, 0.1207, 0.0237], ["Mo", "4b", 0.2394, 0.3791, 0.02], ["Mo", "4b", 0.2403, 0.2486, 0.5243], ["N", "2a", 0.0433, 0, 0.761], ["N", "2a", 0.4536, 0, 0.2621], ["N", "2a", 0.5339, 0, 0.7536], ["N", "2a", 0.9542, 0, 0.2618], ["N", "4b", 0.0355, 0.2506, 0.7574], ["N", "4b", 0.2153, 0.371, 0.2828], ["N", "4b", 0.2206, 0.1238, 0.2909], ["N", "4b", 0.2955, 0.3764, 0.7765], ["N", "4b", 0.3034, 0.1258, 0.7933], ["N", "4b", 0.4531, 0.2513, 0.2535]], "relaxed_in": "r²SCAN", "starting_structure": "a calculated one from the Materials Project"}, "ground_state": {"method": "r²SCAN", "program": "our DFT code", "energy_above_hull_meV_per_atom": 60, "magnetic_order": "none"}, "notes_on_the_results": {"notes": ["Within 1.5 eV of the Fermi level the density of states, per eV and atom and averaged over about 0.1 eV, is highest (0.55) at the upper end of that range. Within 1.5 eV of the Fermi level it is lowest (0.28) at −0.95 eV.", "The remaining notes are on the crystal's structure and ground state.", "The crystal's relaxation began in space group Cc with 62 atoms in the primitive cell, and ended within 0.03 Å of the higher symmetry of space group Cm."]}, "run_times": {"this_property": ["Our DFT code, r²SCAN single point with density of states (31 atoms, 6×6×6 k-mesh, 12×12×12 k-mesh for the density of states): 10 min on 16 vCPUs (Intel Xeon)."]}}